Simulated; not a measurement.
{"material": "P6₃mc AlN(11-20) on Fm-3m Pt(111)", "what": "A dielectric film's permittivity, and the inverse capacitance of its ideal interface, calculated in r²SCAN+rVV10", "check_against_measurements": "The interface capacitance from this method failed its check against measurements, so it is only an ideal, abrupt interface's and shouldn't be taken for a real device's. On six measured capacitors it did worse than guessing, being about 60 m²/F too low for two of amorphous Al₂O₃, for which sapphire stood in, and from 7 too low to 9 too high for the others. The permittivities were far better than guessing, but also missed the bars that were set beforehand: the static one through a few crystals with soft modes, and the electronic one narrowly.", "cell": {"method": "Both lattices are from r²SCAN+rVV10 in VASP, and the electrode is strained to fit the film. This is the pair's smallest fit, whose faces needn't be those that would grow. The learned potential PET-MAD, with D3's dispersion, relaxed 32 placings and chose the endings and how the two lie. r²SCAN+rVV10 in our DFT code then relaxed the stack to 0.01 eV/Å, within any symmetry that it nearly had, and with the electrode's last 3 Å held where that potential left it. The DFT runs have no spin. It wasn't searched for unstable modes, and nothing tests whether the two would react.", "film": {"bulk_lattice_lengths_A": [3.102, 3.102, 4.972], "atoms": 56, "thickness_between_outer_atoms_A": 20.1, "plane_at_the_interface_before_relaxing": "2 Al and 2 N"}, "electrode": {"bulk_lattice_lengths_A": [3.935, 3.935, 3.935], "atoms": 20, "thickness_between_outer_atoms_A": 9.2, "plane_at_the_interface_before_relaxing": "4 Pt", "strain_in_the_plane": "+3.1% and −3.5%"}, "shortest_distance_across": "2.12 Å, from the electrode's Pt to the film's N"}, "definitions": "The permittivity is along the film's normal. For a film of thickness t, 1/C per area is t/(ε ε₀) plus this one interface's inverse capacitance, and a capacitor's other interface adds its own. t counts from where the film would begin if all its atoms had the density of its middle, and each Å by which that plane is moved into the film adds 11.29/ε m²/F. A negative value only means that the film acts thinner than t. The added oxide thickness is the same quantity in Å of SiO₂. The electrode's imperfect screening is included. A small part of that, the Fermi level's rise within its bands, was worked out from its levels outside the program. Here t counts from 1.23 Å above the electrode's highest atom. Our DFT code's own output counts t from the input's dielectric_boundary, midway between the two sides, and lacks that small part, so it prints another value.", "with_relaxed_ions": {"method": "r²SCAN+rVV10, on 5×5 k-points with 0.15 eV of Gaussian smearing. A charged sheet over the film draws in 3×10¹² electrons per cm², and the values come from a straight line through the potential's change in the film. The ions relax in its field, at 0 K, with the film free along its normal and in shear but clamped in its plane. Constant forces cancel those that the first relaxation left.", "program": "Our DFT code (PAW, 500 eV)", "known_error": "The permittivity was a median of 4% from measurements at room temperature, on 39 crystals, but four of the five measured above 30 came out 18 to 110% too high. The inverse capacitance failed its check, and in trials on about 40 stacks a thicker film, a tighter relaxation or an electrode's finer k-mesh moved it by up to 0.8 m²/F, but for one that then fell into another structure.", "errors_from_the_lines_bend_and_any_leak_alone": {"permittivity": 0.04, "inverse_capacitance_m2_per_F": 0.08}, "static_permittivity": 7.86, "inverse_interface_capacitance_m2_per_F": -0.3, "added_oxide_thickness_A": -0.1}, "with_frozen_ions": {"method": "r²SCAN+rVV10, on 5×5 k-points with 0.15 eV of Gaussian smearing. A charged sheet over the film draws in 3×10¹² electrons per cm², and the values come from a straight line through the potential's change in the film. The ions are frozen.", "program": "Our DFT code (PAW, 500 eV)", "known_error": "The permittivity was 5% too high on average, against 36 measured crystals. This inverse capacitance wasn't compared with measurements. A k-mesh twice as fine moved it by up to 0.3 m²/F on ten electrodes. VASP repeated it within 0.5 on five of the six stacks that had a value in both codes.", "errors_from_the_lines_bend_and_any_leak_alone": {"permittivity": 0.02, "inverse_capacitance_m2_per_F": 0.1}, "electronic_permittivity": 4.2, "inverse_interface_capacitance_m2_per_F": -1.4, "added_oxide_thickness_A": -0.5}, "bulk_crystal": {"method": "The dielectric response of the film's bulk crystal in r²SCAN+rVV10, along the film's normal, at 0 K and in a fixed cell", "program": "our DFT code", "known_error": "Against measurements, the electronic value was 5% too high on average (41 crystals). The static one was a median of 5% off (43), but up to 60% too high where a mode is soft, and over three times too high in rutile.", "pressure_at_this_lattice_GPa": 0.3, "static_permittivity": 7.74, "electronic_permittivity": 4.19}, "structure": {"about": "As relaxed above. The first 56 atoms are the film's.", "cell_in_the_plane_A": [[4.972, 0.0], [0.0, 5.372]], "symbols": "Al Al N N Al Al N N Al Al N N Al Al N N Al Al N N Al Al N N Al Al N N Al Al N N Al Al N N Al Al N N Al Al N N Al Al N N Al Al N N Al Al N N Pt Pt Pt Pt Pt Pt Pt Pt Pt Pt Pt Pt Pt Pt Pt Pt Pt Pt Pt Pt", "positions_A": "4.96 0.74 37.17; 2.48 4.63 37.17; 3.20 0.90 37.34; 0.71 4.47 37.34; 0.09 3.57 35.85; 2.58 1.80 35.85; 3.17 3.58 35.81; 0.68 1.79 35.81; 5.06 0.89 34.24; 2.57 4.48 34.24; 3.16 0.90 34.26; 0.67 4.47 34.26; 5.06 3.58 32.70; 2.57 1.79 32.70; 3.16 3.58 32.70; 0.68 1.79 32.70; 5.06 0.89 31.14; 2.57 4.48 31.14; 3.16 0.90 31.15; 0.68 4.47 31.15; 5.06 3.58 29.59; 2.57 1.79 29.59; 3.16 3.58 29.59; 0.68 1.79 29.59; 5.06 0.89 28.04; 2.58 4.48 28.04; 3.16 0.90 28.04; 0.68 4.48 28.04; 5.06 3.58 26.49; 2.58 1.79 26.49; 3.17 3.58 26.49; 0.68 1.79 26.49; 5.07 0.89 24.94; 2.58 4.48 24.94; 3.17 0.89 24.94; 0.68 4.48 24.94; 5.07 3.58 23.39; 2.58 1.79 23.39; 3.17 3.58 23.38; 0.68 1.79 23.38; 5.07 0.90 21.83; 2.58 4.47 21.83; 3.17 0.89 21.84; 0.69 4.48 21.84; 5.07 3.58 20.29; 2.58 1.79 20.29; 3.18 3.58 20.28; 0.69 1.80 20.28; 5.07 0.90 18.72; 2.58 4.47 18.72; 3.19 0.86 18.76; 0.71 4.51 18.76; 0.12 3.62 17.24; 2.60 1.75 17.24; 3.24 3.49 17.28; 0.76 1.88 17.28; 4.71 0.67 6.00; 3.06 3.36 8.29; 3.89 2.02 10.55; 4.78 0.67 12.78; 3.13 0.72 15.07; 4.71 3.36 6.00; 3.06 0.67 8.29; 3.92 4.70 10.53; 4.73 3.34 12.82; 3.08 3.46 15.17; 2.22 2.01 6.00; 0.57 4.70 8.29; 1.40 3.35 10.55; 2.25 2.03 12.82; 0.60 1.91 15.17; 2.22 4.70 6.00; 0.57 2.01 8.29; 1.43 0.67 10.53; 2.30 4.70 12.78; 0.64 4.65 15.07"}, "run_times": ["structure search with the learned potential PET-MAD and D3 (76 atoms): 128 s on 16 vCPUs (AMD EPYC).", "r²SCAN+rVV10 relaxation of the stack in our DFT code (76 atoms): 135 s on 16 vCPUs (AMD EPYC).", "r²SCAN+rVV10 gating of the stack with frozen ions in our DFT code (76 atoms): 230 s on 16 vCPUs (AMD EPYC).", "r²SCAN+rVV10 gating of the stack with relaxed ions in our DFT code (76 atoms): 694 s on 16 vCPUs (AMD EPYC).", "r²SCAN+rVV10 dielectric response of the bulk crystal in our DFT code (4 atoms): 18 s on 16 vCPUs (AMD EPYC)."]}